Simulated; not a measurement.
{"fragment": "cyclo[SiSiSi]", "formula": "Si3", "face": "Mo(110)", "about": "Part of a survey of atoms and small clusters of C, B, Si and P, some with N or O, which a precursor or co-reactant might leave in the thermal atomic layer deposition of Mo on itself. The slab was cut from the crystal at rev-vdW-DF2's lattice (a = 3.149 Å), and is 6.7 Å thick, with its lowest 50% of atoms held. In rev-vdW-DF2's tests of this slab with Cl, CO and an adatom, a finer k-mesh than the energies' moved an energy of adsorption by up to 0.03 eV (1.5%), a wider cell (where the site was the same) by 0.02 eV (0.8%), and more held layers by 0.02 eV (0.9%), where the percentages are of those energies' mean size. ", "method": "Plane-wave PAW DFT. rev-vdW-DF2 made the structures and vibrations, from starts that learned potentials proposed, and r²SCAN+rVV10, optB88-vdW and RPBE are single points on those structures. optB88-vdW is close kin to rev-vdW-DF2, so their agreement shows little, and RPBE has no dispersion, so it binds large fragments too weakly. A star marks what is adsorbed. Each fragment is alone in its cell on a clean face, where a film that grows is crowded and rough. Energies are electronic, with no zero-point energy unless they say so. The slab is Mo64, with its lowest 32 atoms held, in a cell of 1.12 nm² by 22.5 Å, with a dipole correction. Its k-mesh is 2×2 shifted for structures and 3×3 for energies, which are extrapolated from a Gaussian smearing of 0.2 eV. Each energy had a search for lower electronic states. rev-vdW-DF2's also tested for a magnet, and the other methods have spin only where it found one. Free molecules and solids were relaxed in rev-vdW-DF2 too, in cells and meshes of their own, and each method has one cutoff for them and the slab. Atoms count as bonded within 1.22 times the sum of their covalent radii plus 0.1 Å, and hollows of different stacking aren't told apart. Wavenumbers are with the slab held still, so by the reduced mass the stretch of a bond to one of its atoms is too low, by up to about half where that atom is much the lighter.", "search": "The learned potential PET-MAD relaxed 112 starts, which were made by docking it at random sites. Another learned potential relaxed 144 more starts. DFT relaxed 3 of the proposed structures.", "known_errors": ["Against 9 binding energies of H, O and small molecules on Ru, Rh and Ir, derived from measurements, the mean absolute error was 0.33 eV (29% of the mean size) in rev-vdW-DF2, 0.49 (43%) in r²SCAN+rVV10, 0.33 (29%) in optB88-vdW and 0.29 (25%) in RPBE. In rev-vdW-DF2, all of them were too strong. RPBE's error is mostly that of NH₃ and two alkanes, which it binds too weakly or not at all. In rev-vdW-DF2, 7 differences between them of over 0.2 eV (0.61 on average) were 25% off, and 100% had the right sign. So rev-vdW-DF2 missed our pass mark (0.2 eV and 25%, with differences under 50% off and 85% right in sign). Trends between faces are barely tested. No measured case had a halogen, a precursor or a large ligand, or was on Mo or a compound.", "No measured case had B, Si, P, a bare cluster or a C–C scission, and the error in an energy of formation grows with each atom.", "A random 75 early fragments were searched again, about three times as hard and from another seed. In rev-vdW-DF2 that found a state over 0.1 eV lower (3% of a mean formation energy) in 6 of them, by at most 0.8 eV. The larger ones among them had had about 50 to 65 starts on PET-MAD, where later ones have 112."], "first_starts_that_became_something_else_on_PET-MAD": {"SiSiSi*": 112}, "outcome": "No minimum was found in which it stays whole. In rev-vdW-DF2 the lowest of its starts relaxed to SiSiSi*.", "run_times": ["a search for a fragment's poses with the learned potential PET-MAD (67 atoms): 161 s on 16 vCPUs (AMD EPYC).", "relaxations with a learned potential, and not DFT (67 atoms): 16 s on one shared H100.", "rev-vdW-DF2 relaxation of a slab, 4 runs (64 to 67 atoms): 29 to 236 s each on 16 vCPUs (AMD EPYC, Intel Xeon).", "rev-vdW-DF2 single point on a slab, with a search for lower electronic states, 2 runs (64 atoms): 19 to 242 s each on 16 vCPUs (AMD EPYC).", "r²SCAN+rVV10 single point on a slab, with a search for lower electronic states (64 atoms): 123 s on 16 vCPUs (AMD EPYC).", "optB88-vdW single point on a slab, with a search for lower electronic states (64 atoms): 37 s on 16 vCPUs (AMD EPYC).", "RPBE single point on a slab, with a search for lower electronic states (64 atoms): 32 s on 16 vCPUs (AMD EPYC)."]}